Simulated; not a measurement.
{"formula": "CeIn2PuSe4", "space_group": "P2/m", "property": "effective masses", "method": {"name": "r²SCAN+rVV10 without spin–orbit coupling or phonons, as the bare bands' conductivity masses, averaged over each edge's carriers at 300 K", "program": "The DFT code and BoltzTraP2 26.3.1"}, "notes": ["A carrier's mass is the harmonic mean over directions.", "The distance to the next band is the least at one k-point, among the states within 0.1 eV of the edge.", "The masses are averaged over magnetic domains.", "The moments are held in their order, which a real crystal may have lost at 300 K. Another order, even of nearly the same energy, can halve or double a heavy mass.", "Values are capped at 50 mₑ. A heavier mass is only rough, and the interpolation's noise can make it far too light.", "In reality an actinide's 5f bands are much changed by spin–orbit coupling and by correlation, which are left out, so the figures for any edge that is made of them are only a rough guide.", "The remaining notes are on the crystal's structure and ground state.", "r²SCAN leaves the 4f electron of trivalent Ce at the Fermi level, which can make an insulator a metal. A partly filled 4f shell has several states in r²SCAN, and a calculation can end in one that is up to 0.1 eV per atom above the lowest.", "A partly filled 5f shell has several states in r²SCAN, and a calculation can end in one that is up to 0.1 eV per atom above the lowest, with another gap and another ranking of the magnetic orders.", "r²SCAN puts the filled 5f levels of plutonium too high and the empty ones too low, so the real gap may be much wider than r²SCAN's. Spin–orbit coupling, which is left out, splits the 5f bands of plutonium, and may change the band gap markedly.", "r²SCAN+rVV10 can choose the wrong magnetic order, or give one to a crystal that really has none."], "caution": "Some of these results are doubtful; see the notes after them.", "structure": {"cell": {"a": 7.362, "b": 4.278, "c": 7.999, "beta": 108.03}, "sites": [["Ce", "1a", 0, 0, 0], ["In", "1f", 0, 0.5, 0.5], ["In", "1g", 0.5, 0, 0.5], ["Pu", "1e", 0.5, 0.5, 0], ["Se", "2m", 0.2668, 0, 0.7866], ["Se", "2n", 0.2428, 0.5, 0.216]], "relaxed_in": "r²SCAN+rVV10", "starting_structure": "a calculated one from the Alexandria database"}, "values": {"electron_mass_mₑ": 8.0, "electron_masses_by_direction_mₑ": {"along a": 5.0, "along b": 6.8, "normal to the ab plane": 37}, "electron_density_of_states_mass_mₑ": 8.5, "effective_density_of_conduction_states_at_300_K_per_cm3": 6.2e+20, "distance_to_the_next_conduction_band_of_its_spin_eV": 0.03, "hole_mass_mₑ": "over 50", "hole_masses_by_direction_mₑ": {"along b": "over 50", "at 5° from a": "over 50", "at 5° from the normal to the ab plane": "over 50"}, "hole_density_of_states_mass_mₑ": 26, "effective_density_of_valence_states_at_300_K_per_cm3": 3.2e+21, "distance_to_the_next_valence_band_of_its_spin_eV": 0.29}, "ground_state": {"method": "r²SCAN+rVV10", "program": "dft", "energy_above_hull_meV_per_atom": 86, "magnetic_order": "antiferromagnetic"}, "notes_on_the_results": {"notes": ["Holes: 710 mₑ along b, 870 at 5° from a and 4800 at 5° from the normal to the ab plane, with a harmonic mean of 1100. Their density-of-states mass, with all bands and valleys, is 25.5 mₑ. At the edge's own wavevector, the next band of its spin lies 0.54 eV lower. Among the states within 0.1 eV of the edge, that vertical distance falls to about 0.29 eV.", "The gap of these bands, 0.37 eV, is well under HSE06's, 1.50, so their edges may be other states than the real ones, or have other shapes.", "The conduction band may be cerium's 4f, which r²SCAN misplaces.", "The magnetic cell is twice as large as the crystal's primitive cell. That folds the bands, so the next band can be the same one, brought from another wavevector.", "The remaining notes are on the crystal's structure and ground state.", "The ground state's moments on plutonium are the spins alone, without the orbital moments that spin–orbit coupling brings. The real moments on plutonium, and their order, may be quite different, or they may vanish.", "A further run with spin–orbit coupling ended with markedly other moments than the ground state's, which may or may not be the coupling's doing."], "on_the_method": {"known_error": "We have no test on magnets or on bands as narrow as its electrons' and holes', whose masses depend strongly on the functional, and whose real carriers often hop as small polarons."}}, "run_times": {"this_property": ["r²SCAN+rVV10 single point with band energies, 10 runs (16 atoms, 84 k-points, spin-polarised): from 8.4 min (bands at 62 k-points) to 23 min (bands at 294 k-points) on 16 vCPUs, summing to 2.6 h.", "BoltzTraP2, band interpolation and Boltzmann transport (16 atoms, 8 bands, 348 irreducible k-points): 6 s on 4 vCPUs (Intel Xeon).", "Together these used 42 vCPU-hours."]}}